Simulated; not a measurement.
{"material": "amorphous Ge₀.₇Si₀.₃O₁.₇₁N₀.₁₉ on 4H-SiC", "family": "amorphous insulators on GaN and silicon carbide", "design": {"channel": "4H-SiC", "host": "Ge", "guest": "Si", "share": 0.3, "nitrogen": 0.1}, "what": "one periodic stack of amorphous Ge₀.₇Si₀.₃O₁.₇₁N₀.₁₉ and 4H-SiC(0001), with two interfaces", "formula": "C120Ge26H24N8O74Si131", "method": "Quenched from the melt with the learned potential PET-MAD, and partly relaxed in r²SCAN with the channel's inner planes held. The barriers use this stack's line-up, HSE06 edges for the channel, and dielectric-dependent PBE0 edges for the vibrating glass. The channel is two mirrored halves, whose backs are capped with hydrogen and face each other across a gap.", "check_against_measurements": {"summary": "Barriers for holes were compared with 18 photoemission values from three groups, mostly of simple oxides on GaN. A change of insulator within one group's values was 0.63 eV off, against 1.03 eV for predicting no change, but among the metal oxides alone it was hardly better than predicting no change. Barriers for electrons failed the same check (1.6 eV off, no better than no change), and oxynitrides, the interface's own dipole and the other properties are unchecked.", "properties": {"barrier for holes": {"bar": "missed, with an error in a change of 0.63 eV, where 0.5 was allowed and predicting no change gives 1.03", "least_change_taken_as_resolved": "0.65 eV"}}, "failed": {"barrier for electrons": "an error in a change of 1.63 eV, against a bar of 0.50 and 1.60 for predicting no change"}}, "known_limit": "Against 12 measured cases on GaN and SiC, ten of this method's conduction edges were within about 0.8 eV, as often high as low. MgO's was about 3 eV too low, and that of an oxide of Al and Ti 1.5 eV too high. So a change in the barrier for electrons between insulators was no better than predicting none.", "caveats": ["By our own rule, a cell is partly crystallised if its cations' strongest Bragg peak is over half a perfect crystal's. Glassy ones have 0.15 to 0.4 of it, and some lie between.", "The hybrid's gaps of these glasses can miss those of real films by about 2 eV either way. Silica's is 9.9 eV against a measured 8.9 (Afanas'ev and Stesmans, 2000), and MgO's barriers on GaN are 2.3 eV for holes and 0.1 for electrons, against a measured 1.2 and 2.8 (Supardan and colleagues, 2019)."], "quench_ps": 14.1, "partly_crystallised": false, "strongest_bragg_peak_of_the_cations": 0.165, "barriers_ev": {"electrons": 1.697, "holes": 1.464}, "r2scan_gap_at_one_k_point_ev": 1.969, "largest_force_left_ev_angstrom": 0.378, "structure_from_learned_potential": {"lattice_angstrom": [[9.228, 5.328, 0.0], [-9.228, 5.328, 0.0], [0.0, 0.0, 46.888]], "sites_fractional": [["Si", 0.0015, 0.5029, 0.5828], ["Si", 0.1713, 0.8357, 0.5841], ["Si", 0.9998, 0.999, 0.5859], ["Si", 0.1742, 0.3349, 0.5863], ["Si", 0.3333, 0.6668, 0.5844], ["Si", 0.3339, 0.1641, 0.5835], ["Si", 0.4979, 0.4993, 0.5845], ["Si", 0.6671, 0.8308, 0.5843], ["Si", 0.5053, 0.001, 0.5846], ["Si", 0.6688, 0.3347, 0.5839], ["Si", 0.8323, 0.6649, 0.5816], ["Si", 0.8389, 0.1698, 0.5856], ["C", 0.1681, 0.6685, 0.5708], ["C", 0.3376, 0.9999, 0.5706], ["C", 0.1662, 0.1652, 0.5716], ["C", 0.3337, 0.5006, 0.5709], ["C", 0.5017, 0.8332, 0.5714], ["C", 0.5006, 0.3327, 0.5714], ["C", 0.666, 0.6651, 0.5704], ["C", 0.8342, 0.0004, 0.5721], ["C", 0.6709, 0.1686, 0.5718], ["C", 0.8336, 0.4996, 0.5694], ["C", 0.0013, 0.8334, 0.5716], ["C", 0.0055, 0.3355, 0.5723], ["Si", 0.167, 0.6671, 0.5305], ["Si", 0.3342, 0.9999, 0.5305], ["Si", 0.1661, 0.1665, 0.5311], ["Si", 0.333, 0.4998, 0.5308], ["Si", 0.5002, 0.8332, 0.5309], ["Si", 0.5, 0.3333, 0.5308], ["Si", 0.666, 0.6662, 0.5303], ["Si", 0.8336, 0.0003, 0.5313], ["Si", 0.6674, 0.1669, 0.531], ["Si", 0.8331, 0.4997, 0.5298], ["Si", 0.0004, 0.8338, 0.5307], ["Si", 0.0013, 0.3335, 0.5313], ["C", 0.1667, 0.5, 0.5175], ["C", 0.3333, 0.8333, 0.5175], ["C", 0.1667, 1.0, 0.5175], ["C", 0.3333, 0.3333, 0.5175], ["C", 0.5, 0.6667, 0.5175], ["C", 0.5, 0.1667, 0.5175], ["C", 0.6667, 0.5, 0.5175], ["C", 0.8333, 0.8333, 0.5175], ["C", 0.6667, 1.0, 0.5175], ["C", 0.8333, 0.3333, 0.5175], ["C", 0.0, 0.6667, 0.5175], ["C", 0.0, 0.1667, 0.5175], ["Si", 0.1667, 0.5, 0.4771], ["Si", 0.3333, 0.8333, 0.4771], ["Si", 0.1667, 1.0, 0.4771], ["Si", 0.3333, 0.3333, 0.4771], ["Si", 0.5, 0.6667, 0.4771], ["Si", 0.5, 0.1667, 0.4771], ["Si", 0.6667, 0.5, 0.4771], ["Si", 0.8333, 0.8333, 0.4771], ["Si", 0.6667, 1.0, 0.4771], ["Si", 0.8333, 0.3333, 0.4771], ["Si", 0.0, 0.6667, 0.4771], ["Si", 0.0, 0.1667, 0.4771], ["C", 0.1667, 0.6667, 0.4636], ["C", 0.3333, 0.0, 0.4636], ["C", 0.1667, 0.1667, 0.4636], ["C", 0.3333, 0.5, 0.4636], ["C", 0.5, 0.8333, 0.4636], ["C", 0.5, 0.3333, 0.4636], ["C", 0.6667, 0.6667, 0.4636], ["C", 0.8333, 0.0, 0.4636], ["C", 0.6667, 0.1667, 0.4636], ["C", 0.8333, 0.5, 0.4636], ["C", 0.0, 0.8333, 0.4636], ["C", 0.0, 0.3333, 0.4636], ["Si", 0.1667, 0.6667, 0.4234], ["Si", 0.3333, 0.0, 0.4234], ["Si", 0.1667, 0.1667, 0.4234], ["Si", 0.3333, 0.5, 0.4234], ["Si", 0.5, 0.8333, 0.4234], ["Si", 0.5, 0.3333, 0.4234], ["Si", 0.6667, 0.6667, 0.4234], ["Si", 0.8333, 0.0, 0.4234], ["Si", 0.6667, 0.1667, 0.4234], ["Si", 0.8333, 0.5, 0.4234], ["Si", 0.0, 0.8333, 0.4234], ["Si", 0.0, 0.3333, 0.4234], ["C", 1.0, 0.5, 0.4101], ["C", 0.1667, 0.8333, 0.4101], ["C", 0.0, 0.0, 0.4101], ["C", 0.1667, 0.3333, 0.4101], ["C", 0.3333, 0.6667, 0.4101], ["C", 0.3333, 0.1667, 0.4101], ["C", 0.5, 0.5, 0.4101], ["C", 0.6667, 0.8333, 0.4101], ["C", 0.5, 1.0, 0.4101], ["C", 0.6667, 0.3333, 0.4101], ["C", 0.8333, 0.6667, 0.4101], ["C", 0.8333, 0.1667, 0.4101], ["Si", 1.0, 0.5, 0.3697], ["Si", 0.1667, 0.8333, 0.3697], ["Si", 0.0, 0.0, 0.3697], ["Si", 0.1667, 0.3333, 0.3697], ["Si", 0.3333, 0.6667, 0.3697], ["Si", 0.3333, 0.1667, 0.3697], ["Si", 0.5, 0.5, 0.3697], ["Si", 0.6667, 0.8333, 0.3697], ["Si", 0.5, 1.0, 0.3697], ["Si", 0.6667, 0.3333, 0.3697], ["Si", 0.8333, 0.6667, 0.3697], ["Si", 0.8333, 0.1667, 0.3697], ["C", 0.1667, 0.6667, 0.3562], ["C", 0.3333, 0.0, 0.3562], ["C", 0.1667, 0.1667, 0.3562], ["C", 0.3333, 0.5, 0.3562], ["C", 0.5, 0.8333, 0.3562], ["C", 0.5, 0.3333, 0.3562], ["C", 0.6667, 0.6667, 0.3562], ["C", 0.8333, 0.0, 0.3562], ["C", 0.6667, 0.1667, 0.3562], ["C", 0.8333, 0.5, 0.3562], ["C", 0.0, 0.8333, 0.3562], ["C", 0.0, 0.3333, 0.3562], ["H", 0.1667, 0.6667, 0.3334], ["H", 0.3333, 0.0, 0.3334], ["H", 0.1667, 0.1667, 0.3334], ["H", 0.3333, 0.5, 0.3334], ["H", 0.5, 0.8333, 0.3334], ["H", 0.5, 0.3333, 0.3334], ["H", 0.6667, 0.6667, 0.3334], ["H", 0.8333, 0.0, 0.3334], ["H", 0.6667, 0.1667, 0.3334], ["H", 0.8333, 0.5, 0.3334], ["H", 0.0, 0.8333, 0.3334], ["H", 0.0, 0.3333, 0.3334], ["Si", 0.999, 0.4978, 0.9997], ["Si", 0.166, 0.8391, 0.9977], ["Si", 0.0015, 0.0012, 0.0007], ["Si", 0.1641, 0.3331, 0.0013], ["Si", 0.3283, 0.6723, 0.9983], ["Si", 0.333, 0.1713, 0.9992], ["Si", 0.5011, 0.508, 0.0], ["Si", 0.6721, 0.8478, 0.998], ["Si", 0.4991, 0.0067, 0.9993], ["Si", 0.6656, 0.3393, 0.9993], ["Si", 0.8319, 0.6687, 0.9998], ["Si", 0.8331, 0.1747, 0.0026], ["C", 0.1636, 0.6705, 0.0126], ["C", 0.332, 0.0036, 0.0131], ["C", 0.167, 0.1684, 0.0142], ["C", 0.3324, 0.5054, 0.0123], ["C", 0.4999, 0.8375, 0.0119], ["C", 0.4995, 0.339, 0.0133], ["C", 0.6678, 0.6761, 0.0129], ["C", 0.8361, 0.0064, 0.0137], ["C", 0.6637, 0.1717, 0.0139], ["C", 0.8335, 0.502, 0.0133], ["C", 0.9995, 0.8336, 0.0135], ["C", 0.0013, 0.3368, 0.0156], ["Si", 0.166, 0.6677, 0.053], ["Si", 0.3329, 0.0004, 0.0531], ["Si", 0.1668, 0.1667, 0.0538], ["Si", 0.3334, 0.5014, 0.0531], ["Si", 0.4999, 0.8338, 0.0528], ["Si", 0.4999, 0.334, 0.0534], ["Si", 0.667, 0.6689, 0.0532], ["Si", 0.8337, 0.0005, 0.0537], ["Si", 0.6655, 0.1677, 0.0537], ["Si", 0.8335, 0.5002, 0.0533], ["Si", 0.0003, 0.8328, 0.0534], ["Si", 0.0004, 0.3341, 0.0545], ["C", 0.1667, 0.5, 0.067], ["C", 0.3333, 0.8333, 0.067], ["C", 0.1667, 1.0, 0.067], ["C", 0.3333, 0.3333, 0.067], ["C", 0.5, 0.6667, 0.067], ["C", 0.5, 0.1667, 0.067], ["C", 0.6667, 0.5, 0.067], ["C", 0.8333, 0.8333, 0.067], ["C", 0.6667, 1.0, 0.067], ["C", 0.8333, 0.3333, 0.067], ["C", 0.0, 0.6667, 0.067], ["C", 0.0, 0.1667, 0.067], ["Si", 0.1667, 0.5, 0.1074], ["Si", 0.3333, 0.8333, 0.1074], ["Si", 0.1667, 1.0, 0.1074], ["Si", 0.3333, 0.3333, 0.1074], ["Si", 0.5, 0.6667, 0.1074], ["Si", 0.5, 0.1667, 0.1074], ["Si", 0.6667, 0.5, 0.1074], ["Si", 0.8333, 0.8333, 0.1074], ["Si", 0.6667, 1.0, 0.1074], ["Si", 0.8333, 0.3333, 0.1074], ["Si", 0.0, 0.6667, 0.1074], ["Si", 0.0, 0.1667, 0.1074], ["C", 0.1667, 0.6667, 0.1209], ["C", 0.3333, 0.0, 0.1209], ["C", 0.1667, 0.1667, 0.1209], ["C", 0.3333, 0.5, 0.1209], ["C", 0.5, 0.8333, 0.1209], ["C", 0.5, 0.3333, 0.1209], ["C", 0.6667, 0.6667, 0.1209], ["C", 0.8333, 0.0, 0.1209], ["C", 0.6667, 0.1667, 0.1209], ["C", 0.8333, 0.5, 0.1209], ["C", 0.0, 0.8333, 0.1209], ["C", 0.0, 0.3333, 0.1209], ["Si", 0.1667, 0.6667, 0.1611], ["Si", 0.3333, 0.0, 0.1611], ["Si", 0.1667, 0.1667, 0.1611], ["Si", 0.3333, 0.5, 0.1611], ["Si", 0.5, 0.8333, 0.1611], ["Si", 0.5, 0.3333, 0.1611], ["Si", 0.6667, 0.6667, 0.1611], ["Si", 0.8333, 0.0, 0.1611], ["Si", 0.6667, 0.1667, 0.1611], ["Si", 0.8333, 0.5, 0.1611], ["Si", 0.0, 0.8333, 0.1611], ["Si", 0.0, 0.3333, 0.1611], ["C", 1.0, 0.5, 0.1744], ["C", 0.1667, 0.8333, 0.1744], ["C", 0.0, 0.0, 0.1744], ["C", 0.1667, 0.3333, 0.1744], ["C", 0.3333, 0.6667, 0.1744], ["C", 0.3333, 0.1667, 0.1744], ["C", 0.5, 0.5, 0.1744], ["C", 0.6667, 0.8333, 0.1744], ["C", 0.5, 1.0, 0.1744], ["C", 0.6667, 0.3333, 0.1744], ["C", 0.8333, 0.6667, 0.1744], ["C", 0.8333, 0.1667, 0.1744], ["Si", 1.0, 0.5, 0.2148], ["Si", 0.1667, 0.8333, 0.2148], ["Si", 0.0, 0.0, 0.2148], ["Si", 0.1667, 0.3333, 0.2148], ["Si", 0.3333, 0.6667, 0.2148], ["Si", 0.3333, 0.1667, 0.2148], ["Si", 0.5, 0.5, 0.2148], ["Si", 0.6667, 0.8333, 0.2148], ["Si", 0.5, 1.0, 0.2148], ["Si", 0.6667, 0.3333, 0.2148], ["Si", 0.8333, 0.6667, 0.2148], ["Si", 0.8333, 0.1667, 0.2148], ["C", 0.1667, 0.6667, 0.2282], ["C", 0.3333, 0.0, 0.2282], ["C", 0.1667, 0.1667, 0.2282], ["C", 0.3333, 0.5, 0.2282], ["C", 0.5, 0.8333, 0.2282], ["C", 0.5, 0.3333, 0.2282], ["C", 0.6667, 0.6667, 0.2282], ["C", 0.8333, 0.0, 0.2282], ["C", 0.6667, 0.1667, 0.2282], ["C", 0.8333, 0.5, 0.2282], ["C", 0.0, 0.8333, 0.2282], ["C", 0.0, 0.3333, 0.2282], ["H", 0.1667, 0.6667, 0.2511], ["H", 0.3333, 0.0, 0.2511], ["H", 0.1667, 0.1667, 0.2511], ["H", 0.3333, 0.5, 0.2511], ["H", 0.5, 0.8333, 0.2511], ["H", 0.5, 0.3333, 0.2511], ["H", 0.6667, 0.6667, 0.2511], ["H", 0.8333, 0.0, 0.2511], ["H", 0.6667, 0.1667, 0.2511], ["H", 0.8333, 0.5, 0.2511], ["H", 0.0, 0.8333, 0.2511], ["H", 0.0, 0.3333, 0.2511], ["O", 0.2877, 0.6684, 0.8473], ["Ge", 0.2519, 0.0035, 0.6409], ["O", 0.6811, 0.1194, 0.6671], ["Ge", 0.3774, 0.2476, 0.9276], ["O", 0.0495, 0.7504, 0.823], ["O", 0.4988, 0.2526, 0.705], ["O", 0.3574, 0.722, 0.7943], ["O", 0.4602, 0.1821, 0.7594], ["O", 0.8602, 0.5272, 0.6644], ["O", 0.1181, 0.6362, 0.9206], ["O", 0.4769, 0.8405, 0.6647], ["O", 0.933, 0.1202, 0.9322], ["O", 0.6965, 0.3937, 0.765], ["O", 0.3225, 0.1665, 0.9651], ["Ge", 0.9043, 0.318, 0.8063], ["O", 0.6094, 0.6457, 0.7736], ["O", 0.7503, 0.8569, 0.9122], ["Ge", 0.6608, 0.666, 0.6382], ["N", 0.5, 0.509, 0.6208], ["Ge", 0.7103, 0.9988, 0.7935], ["O", 0.6916, 0.8879, 0.9638], ["O", 0.4606, 0.4451, 0.738], ["O", 0.1993, 0.3091, 0.8728], ["O", 0.9951, 0.8212, 0.9158], ["O", 0.7013, 0.5635, 0.9132], ["Si", 0.7628, 0.1778, 0.892], ["Ge", 0.6813, 0.7079, 0.8075], ["O", 0.5428, 0.6956, 0.8296], ["N", 0.295, 0.9519, 0.8503], ["Si", 0.3174, 0.0266, 0.7562], ["O", 0.8525, 0.1773, 0.6202], ["O", 0.8306, 0.1951, 0.9686], ["Ge", 0.5551, 0.3452, 0.7392], ["O", 0.513, 0.5182, 0.9652], ["O", 0.5944, 0.9129, 0.7649], ["O", 0.3341, 0.1569, 0.6182], ["Si", 0.501, 0.0238, 0.9303], ["O", 0.8247, 0.7362, 0.8661], ["O", 0.4545, 0.1354, 0.9187], ["Ge", 0.0083, 0.5249, 0.6815], ["O", 0.3739, 0.8607, 0.9215], ["O", 0.9833, 0.3578, 0.6712], ["O", 0.17, 0.672, 0.6698], ["O", 0.0824, 0.3777, 0.9151], ["O", 0.7604, 0.3175, 0.8246], ["O", 0.1831, 0.8479, 0.6191], ["Si", 0.373, 0.6378, 0.822], ["Ge", 0.9767, 0.9692, 0.6586], ["Ge", 0.1807, 0.3049, 0.8356], ["O", 0.9932, 0.5471, 0.7176], ["O", 0.9816, 0.515, 0.6174], ["Ge", 0.0673, 0.2013, 0.8989], ["O", 0.344, 0.8872, 0.7511], ["O", 0.9229, 0.7549, 0.7068], ["O", 0.6146, 0.5611, 0.6693], ["O", 0.1939, 0.3374, 0.621], ["O", 0.309, 0.6821, 0.964], ["O", 0.5958, 0.0103, 0.819], ["Ge", 0.8292, 0.5336, 0.7852], ["O", 0.8105, 0.8026, 0.6629], ["Si", 0.761, 0.9803, 0.9339], ["N", 0.1725, 0.847, 0.9606], ["Si", 0.5258, 0.6177, 0.7434], ["Ge", 0.736, 0.671, 0.6965], ["O", 0.2341, 0.0387, 0.7268], ["Si", 0.8356, 0.5028, 0.6311], ["O", 0.9987, 0.9803, 0.9667], ["O", 0.149, 0.3216, 0.967], ["N", 0.6683, 0.0574, 0.9193], ["O", 0.3325, 0.5305, 0.6682], ["O", 0.6621, 0.3555, 0.9643], ["O", 0.0192, 0.3069, 0.8306], ["Ge", 0.5973, 0.1608, 0.8346], ["Ge", 0.01, 0.4979, 0.8973], ["N", 0.1798, 0.1238, 0.9155], ["Si", 0.2397, 0.7518, 0.9415], ["Ge", 0.9961, 0.3108, 0.9499], ["Ge", 0.2811, 0.0604, 0.822], ["O", 0.3059, 0.4637, 0.818], ["O", 0.8355, 0.3493, 0.9041], ["Ge", 0.8204, 0.7468, 0.9031], ["O", 0.9254, 0.6748, 0.7603], ["N", 0.7605, 0.5918, 0.8157], ["Ge", 0.1054, 0.9602, 0.9399], ["O", 0.0008, 0.9896, 0.6205], ["O", 0.7919, 0.8979, 0.8044], ["O", 0.4674, 0.2035, 0.8241], ["O", 0.9999, 0.4719, 0.9655], ["O", 0.6699, 0.8161, 0.6191], ["N", 0.0155, 0.6001, 0.866], ["O", 0.6385, 0.7217, 0.7185], ["Ge", 0.8621, 0.1889, 0.6574], ["O", 0.636, 0.1513, 0.8702], ["O", 0.3208, 0.6676, 0.6185], ["Si", 0.5266, 0.0032, 0.654], ["Ge", 0.3452, 0.4037, 0.646], ["O", 0.505, 0.0198, 0.9653], ["Ge", 0.3144, 0.1403, 0.6952], ["Si", 0.9007, 0.6235, 0.7279], ["O", 0.8144, 0.6407, 0.6182], ["Ge", 0.8956, 0.6499, 0.8447], ["O", 0.9335, 0.0923, 0.673], ["O", 0.2332, 0.9941, 0.7863], ["O", 0.3092, 0.2699, 0.6706], ["Si", 0.4204, 0.7999, 0.7637], ["O", 0.517, 0.0058, 0.6193], ["O", 0.4032, 0.6671, 0.7433], ["Ge", 0.1867, 0.7601, 0.8474], ["O", 0.7271, 0.5164, 0.7182], ["O", 0.1802, 0.152, 0.8233], ["N", 0.1449, 0.9888, 0.6711], ["O", 0.896, 0.1543, 0.8804], ["Ge", 0.6562, 0.5048, 0.9482], ["O", 0.9664, 0.4869, 0.7905], ["O", 0.6946, 0.3571, 0.6191], ["Ge", 0.323, 0.6768, 0.6557], ["O", 0.8454, 0.1713, 0.7829], ["O", 0.8134, 0.653, 0.9654], ["O", 0.4023, 0.0422, 0.664]]}, "structure_after_r2scan": {"lattice_angstrom": [[9.228, 5.328, 0.0], [-9.228, 5.328, 0.0], [0.0, 0.0, 46.888]], "sites_fractional": [["Si", 0.9999, 0.5002, 0.5829], ["Si", 0.1691, 0.8323, 0.5836], ["Si", 0.9973, 0.9958, 0.5857], ["Si", 0.1722, 0.3325, 0.5862], ["Si", 0.3313, 0.6642, 0.5843], ["Si", 0.3319, 0.1614, 0.5833], ["Si", 0.496, 0.4968, 0.5844], ["Si", 0.6654, 0.8279, 0.5846], ["Si", 0.5028, 0.9983, 0.5845], ["Si", 0.667, 0.3318, 0.5838], ["Si", 0.8309, 0.6622, 0.5817], ["Si", 0.8364, 0.1666, 0.5856], ["C", 0.1664, 0.6657, 0.5706], ["C", 0.3359, 0.9976, 0.5704], ["C", 0.1643, 0.1627, 0.5716], ["C", 0.3322, 0.4985, 0.5708], ["C", 0.5002, 0.8309, 0.5715], ["C", 0.4989, 0.3304, 0.5714], ["C", 0.6651, 0.6629, 0.5705], ["C", 0.8322, 0.9978, 0.5721], ["C", 0.6689, 0.1659, 0.5717], ["C", 0.8322, 0.4975, 0.5693], ["C", 0.9994, 0.8308, 0.5714], ["C", 0.0034, 0.333, 0.5724], ["Si", 0.1667, 0.6665, 0.5306], ["Si", 0.334, 0.9995, 0.5306], ["Si", 0.1657, 0.166, 0.5312], ["Si", 0.3328, 0.4995, 0.5309], ["Si", 0.5001, 0.8328, 0.5311], ["Si", 0.4997, 0.3328, 0.5309], ["Si", 0.6658, 0.6658, 0.5305], ["Si", 0.8332, 0.9998, 0.5313], ["Si", 0.6671, 0.1665, 0.5311], ["Si", 0.8329, 0.4994, 0.5299], ["Si", 1.0, 0.8332, 0.5308], ["Si", 0.0011, 0.3331, 0.5314], ["C", 0.1667, 0.5, 0.5175], ["C", 0.3333, 0.8333, 0.5175], ["C", 0.1667, 1.0, 0.5175], ["C", 0.3333, 0.3333, 0.5175], ["C", 0.5, 0.6667, 0.5175], ["C", 0.5, 0.1667, 0.5175], ["C", 0.6667, 0.5, 0.5175], ["C", 0.8333, 0.8333, 0.5175], ["C", 0.6667, 1.0, 0.5175], ["C", 0.8333, 0.3333, 0.5175], ["C", 0.0, 0.6667, 0.5175], ["C", 0.0, 0.1667, 0.5175], ["Si", 0.1667, 0.5, 0.4771], ["Si", 0.3333, 0.8333, 0.4771], ["Si", 0.1667, 1.0, 0.4771], ["Si", 0.3333, 0.3333, 0.4771], ["Si", 0.5, 0.6667, 0.4771], ["Si", 0.5, 0.1667, 0.4771], ["Si", 0.6667, 0.5, 0.4771], ["Si", 0.8333, 0.8333, 0.4771], ["Si", 0.6667, 1.0, 0.4771], ["Si", 0.8333, 0.3333, 0.4771], ["Si", 0.0, 0.6667, 0.4771], ["Si", 0.0, 0.1667, 0.4771], ["C", 0.1667, 0.6667, 0.4636], ["C", 0.3333, 0.0, 0.4636], ["C", 0.1667, 0.1667, 0.4636], ["C", 0.3333, 0.5, 0.4636], ["C", 0.5, 0.8333, 0.4636], ["C", 0.5, 0.3333, 0.4636], ["C", 0.6667, 0.6667, 0.4636], ["C", 0.8333, 0.0, 0.4636], ["C", 0.6667, 0.1667, 0.4636], ["C", 0.8333, 0.5, 0.4636], ["C", 0.0, 0.8333, 0.4636], ["C", 0.0, 0.3333, 0.4636], ["Si", 0.1667, 0.6667, 0.4234], ["Si", 0.3333, 0.0, 0.4234], ["Si", 0.1667, 0.1667, 0.4234], ["Si", 0.3333, 0.5, 0.4234], ["Si", 0.5, 0.8333, 0.4234], ["Si", 0.5, 0.3333, 0.4234], ["Si", 0.6667, 0.6667, 0.4234], ["Si", 0.8333, 0.0, 0.4234], ["Si", 0.6667, 0.1667, 0.4234], ["Si", 0.8333, 0.5, 0.4234], ["Si", 0.0, 0.8333, 0.4234], ["Si", 0.0, 0.3333, 0.4234], ["C", 1.0, 0.5, 0.4101], ["C", 0.1667, 0.8333, 0.4101], ["C", 0.0, 0.0, 0.4101], ["C", 0.1667, 0.3333, 0.4101], ["C", 0.3333, 0.6667, 0.4101], ["C", 0.3333, 0.1667, 0.4101], ["C", 0.5, 0.5, 0.4101], ["C", 0.6667, 0.8333, 0.4101], ["C", 0.5, 1.0, 0.4101], ["C", 0.6667, 0.3333, 0.4101], ["C", 0.8333, 0.6667, 0.4101], ["C", 0.8333, 0.1667, 0.4101], ["Si", 1.0, 0.5, 0.3697], ["Si", 0.1667, 0.8333, 0.3697], ["Si", 0.0, 0.0, 0.3697], ["Si", 0.1667, 0.3333, 0.3697], ["Si", 0.3333, 0.6667, 0.3697], ["Si", 0.3333, 0.1667, 0.3697], ["Si", 0.5, 0.5, 0.3697], ["Si", 0.6667, 0.8333, 0.3697], ["Si", 0.5, 1.0, 0.3697], ["Si", 0.6667, 0.3333, 0.3697], ["Si", 0.8333, 0.6667, 0.3697], ["Si", 0.8333, 0.1667, 0.3697], ["C", 0.1667, 0.6667, 0.3562], ["C", 0.3333, 0.0, 0.3562], ["C", 0.1667, 0.1667, 0.3562], ["C", 0.3333, 0.5, 0.3562], ["C", 0.5, 0.8333, 0.3562], ["C", 0.5, 0.3333, 0.3562], ["C", 0.6667, 0.6667, 0.3562], ["C", 0.8333, 0.0, 0.3562], ["C", 0.6667, 0.1667, 0.3562], ["C", 0.8333, 0.5, 0.3562], ["C", 0.0, 0.8333, 0.3562], ["C", 0.0, 0.3333, 0.3562], ["H", 0.1667, 0.6667, 0.3334], ["H", 0.3333, 0.0, 0.3334], ["H", 0.1667, 0.1667, 0.3334], ["H", 0.3333, 0.5, 0.3334], ["H", 0.5, 0.8333, 0.3334], ["H", 0.5, 0.3333, 0.3334], ["H", 0.6667, 0.6667, 0.3334], ["H", 0.8333, 0.0, 0.3334], ["H", 0.6667, 0.1667, 0.3334], ["H", 0.8333, 0.5, 0.3334], ["H", 0.0, 0.8333, 0.3334], ["H", 0.0, 0.3333, 0.3334], ["Si", 0.9984, 0.5001, 0.0016], ["Si", 0.163, 0.8338, 0.9988], ["Si", 0.0001, 0.9986, 0.0008], ["Si", 0.1673, 0.3341, 0.0012], ["Si", 0.3285, 0.6702, 0.9987], ["Si", 0.3349, 0.1718, 0.0012], ["Si", 0.5012, 0.5045, 0.0001], ["Si", 0.6715, 0.8448, 0.9974], ["Si", 0.4992, 0.0034, 0.0005], ["Si", 0.6669, 0.3379, 0.0003], ["Si", 0.8322, 0.6684, 0.0014], ["Si", 0.8365, 0.1713, 0.0009], ["C", 0.1649, 0.6692, 0.0134], ["C", 0.3314, 0.0015, 0.013], ["C", 0.1664, 0.1674, 0.0138], ["C", 0.3339, 0.5045, 0.0122], ["C", 0.5001, 0.8351, 0.0118], ["C", 0.501, 0.3375, 0.0141], ["C", 0.6668, 0.6742, 0.0128], ["C", 0.8353, 0.0039, 0.0132], ["C", 0.6674, 0.1701, 0.0128], ["C", 0.8332, 0.5018, 0.0142], ["C", 0.9996, 0.8332, 0.0139], ["C", 0.0017, 0.3357, 0.0148], ["Si", 0.1664, 0.6675, 0.0536], ["Si", 0.3324, 0.9998, 0.0535], ["Si", 0.1663, 0.1666, 0.0539], ["Si", 0.3337, 0.5012, 0.0533], ["Si", 0.5002, 0.833, 0.0529], ["Si", 0.5004, 0.3341, 0.0539], ["Si", 0.6665, 0.6687, 0.0533], ["Si", 0.8334, 0.0002, 0.0535], ["Si", 0.6668, 0.1675, 0.0535], ["Si", 0.8333, 0.5002, 0.0541], ["Si", 0.0002, 0.8329, 0.0539], ["Si", 0.0002, 0.3335, 0.0543], ["C", 0.1667, 0.5, 0.067], ["C", 0.3333, 0.8333, 0.067], ["C", 0.1667, 1.0, 0.067], ["C", 0.3333, 0.3333, 0.067], ["C", 0.5, 0.6667, 0.067], ["C", 0.5, 0.1667, 0.067], ["C", 0.6667, 0.5, 0.067], ["C", 0.8333, 0.8333, 0.067], ["C", 0.6667, 1.0, 0.067], ["C", 0.8333, 0.3333, 0.067], ["C", 0.0, 0.6667, 0.067], ["C", 0.0, 0.1667, 0.067], ["Si", 0.1667, 0.5, 0.1074], ["Si", 0.3333, 0.8333, 0.1074], ["Si", 0.1667, 1.0, 0.1074], ["Si", 0.3333, 0.3333, 0.1074], ["Si", 0.5, 0.6667, 0.1074], ["Si", 0.5, 0.1667, 0.1074], ["Si", 0.6667, 0.5, 0.1074], ["Si", 0.8333, 0.8333, 0.1074], ["Si", 0.6667, 1.0, 0.1074], ["Si", 0.8333, 0.3333, 0.1074], ["Si", 0.0, 0.6667, 0.1074], ["Si", 0.0, 0.1667, 0.1074], ["C", 0.1667, 0.6667, 0.1209], ["C", 0.3333, 0.0, 0.1209], ["C", 0.1667, 0.1667, 0.1209], ["C", 0.3333, 0.5, 0.1209], ["C", 0.5, 0.8333, 0.1209], ["C", 0.5, 0.3333, 0.1209], ["C", 0.6667, 0.6667, 0.1209], ["C", 0.8333, 0.0, 0.1209], ["C", 0.6667, 0.1667, 0.1209], ["C", 0.8333, 0.5, 0.1209], ["C", 0.0, 0.8333, 0.1209], ["C", 0.0, 0.3333, 0.1209], ["Si", 0.1667, 0.6667, 0.1611], ["Si", 0.3333, 0.0, 0.1611], ["Si", 0.1667, 0.1667, 0.1611], ["Si", 0.3333, 0.5, 0.1611], ["Si", 0.5, 0.8333, 0.1611], ["Si", 0.5, 0.3333, 0.1611], ["Si", 0.6667, 0.6667, 0.1611], ["Si", 0.8333, 0.0, 0.1611], ["Si", 0.6667, 0.1667, 0.1611], ["Si", 0.8333, 0.5, 0.1611], ["Si", 0.0, 0.8333, 0.1611], ["Si", 0.0, 0.3333, 0.1611], ["C", 1.0, 0.5, 0.1744], ["C", 0.1667, 0.8333, 0.1744], ["C", 0.0, 0.0, 0.1744], ["C", 0.1667, 0.3333, 0.1744], ["C", 0.3333, 0.6667, 0.1744], ["C", 0.3333, 0.1667, 0.1744], ["C", 0.5, 0.5, 0.1744], ["C", 0.6667, 0.8333, 0.1744], ["C", 0.5, 1.0, 0.1744], ["C", 0.6667, 0.3333, 0.1744], ["C", 0.8333, 0.6667, 0.1744], ["C", 0.8333, 0.1667, 0.1744], ["Si", 1.0, 0.5, 0.2148], ["Si", 0.1667, 0.8333, 0.2148], ["Si", 0.0, 0.0, 0.2148], ["Si", 0.1667, 0.3333, 0.2148], ["Si", 0.3333, 0.6667, 0.2148], ["Si", 0.3333, 0.1667, 0.2148], ["Si", 0.5, 0.5, 0.2148], ["Si", 0.6667, 0.8333, 0.2148], ["Si", 0.5, 1.0, 0.2148], ["Si", 0.6667, 0.3333, 0.2148], ["Si", 0.8333, 0.6667, 0.2148], ["Si", 0.8333, 0.1667, 0.2148], ["C", 0.1667, 0.6667, 0.2282], ["C", 0.3333, 0.0, 0.2282], ["C", 0.1667, 0.1667, 0.2282], ["C", 0.3333, 0.5, 0.2282], ["C", 0.5, 0.8333, 0.2282], ["C", 0.5, 0.3333, 0.2282], ["C", 0.6667, 0.6667, 0.2282], ["C", 0.8333, 0.0, 0.2282], ["C", 0.6667, 0.1667, 0.2282], ["C", 0.8333, 0.5, 0.2282], ["C", 0.0, 0.8333, 0.2282], ["C", 0.0, 0.3333, 0.2282], ["H", 0.1667, 0.6667, 0.2511], ["H", 0.3333, 0.0, 0.2511], ["H", 0.1667, 0.1667, 0.2511], ["H", 0.3333, 0.5, 0.2511], ["H", 0.5, 0.8333, 0.2511], ["H", 0.5, 0.3333, 0.2511], ["H", 0.6667, 0.6667, 0.2511], ["H", 0.8333, 0.0, 0.2511], ["H", 0.6667, 0.1667, 0.2511], ["H", 0.8333, 0.5, 0.2511], ["H", 0.0, 0.8333, 0.2511], ["H", 0.0, 0.3333, 0.2511], ["O", 0.2557, 0.6269, 0.8479], ["Ge", 0.2413, 0.996, 0.6397], ["O", 0.6726, 0.1152, 0.6668], ["Ge", 0.3236, 0.1442, 0.9314], ["O", 0.0382, 0.7384, 0.8225], ["O", 0.4887, 0.2338, 0.7034], ["O", 0.3179, 0.6701, 0.7947], ["O", 0.4607, 0.1297, 0.755], ["O", 0.857, 0.5167, 0.6645], ["O", 0.1169, 0.6177, 0.9198], ["O", 0.471, 0.8357, 0.6647], ["O", 0.9126, 0.0544, 0.9221], ["O", 0.6694, 0.3596, 0.7671], ["O", 0.3375, 0.1909, 0.9668], ["Ge", 0.8629, 0.2753, 0.8071], ["O", 0.5849, 0.6063, 0.7739], ["O", 0.6857, 0.8052, 0.9101], ["Ge", 0.6589, 0.6587, 0.6385], ["N", 0.4977, 0.5053, 0.6209], ["Ge", 0.6745, 0.9605, 0.7946], ["O", 0.6899, 0.8805, 0.9626], ["O", 0.4382, 0.4003, 0.7396], ["O", 0.1466, 0.2487, 0.8732], ["O", 0.9426, 0.7722, 0.9172], ["O", 0.6705, 0.5323, 0.9141], ["Si", 0.7193, 0.1762, 0.8916], ["Ge", 0.6537, 0.6743, 0.8074], ["O", 0.5132, 0.6575, 0.8295], ["N", 0.2984, 0.929, 0.8441], ["Si", 0.3025, 0.9887, 0.7531], ["O", 0.8477, 0.1715, 0.6201], ["O", 0.8527, 0.1866, 0.9658], ["Ge", 0.5398, 0.3069, 0.7389], ["O", 0.514, 0.5066, 0.965], ["O", 0.5552, 0.8676, 0.7671], ["O", 0.3303, 0.1522, 0.6181], ["Si", 0.4986, 0.0126, 0.9322], ["O", 0.8011, 0.7209, 0.8644], ["O", 0.485, 0.1552, 0.9233], ["Ge", 0.0047, 0.5127, 0.6812], ["O", 0.3585, 0.8616, 0.9221], ["O", 0.9804, 0.3465, 0.6707], ["O", 0.1658, 0.6608, 0.6698], ["O", 0.0406, 0.3502, 0.9148], ["O", 0.7272, 0.2687, 0.8284], ["O", 0.1791, 0.8408, 0.6186], ["Si", 0.3418, 0.5946, 0.8229], ["Ge", 0.9637, 0.9565, 0.6583], ["Ge", 0.1457, 0.2566, 0.8346], ["O", 0.9869, 0.5298, 0.7175], ["O", 0.9796, 0.5115, 0.6174], ["Ge", 0.9967, 0.1833, 0.8947], ["O", 0.3061, 0.8346, 0.7509], ["O", 0.9033, 0.7293, 0.7082], ["O", 0.612, 0.5408, 0.6684], ["O", 0.1923, 0.3343, 0.6208], ["O", 0.3043, 0.6753, 0.964], ["O", 0.5724, 0.9704, 0.8229], ["Ge", 0.8047, 0.5028, 0.7856], ["O", 0.8007, 0.7885, 0.6636], ["Si", 0.7382, 0.9493, 0.9299], ["N", 0.1545, 0.8261, 0.9613], ["Si", 0.4985, 0.5726, 0.744], ["Ge", 0.7175, 0.638, 0.6977], ["O", 0.2253, 0.0113, 0.7243], ["Si", 0.8332, 0.4973, 0.6311], ["O", 0.9963, 0.9798, 0.9665], ["O", 0.1578, 0.3331, 0.9661], ["N", 0.6588, 0.0471, 0.9191], ["O", 0.3355, 0.5259, 0.668], ["O", 0.6685, 0.3554, 0.9651], ["O", 0.9885, 0.2569, 0.8271], ["Ge", 0.5509, 0.115, 0.8355], ["Ge", 0.9796, 0.4938, 0.8974], ["N", 0.1632, 0.0496, 0.9136], ["Si", 0.2288, 0.7389, 0.9419], ["Ge", 0.0087, 0.3375, 0.9522], ["Ge", 0.2613, 0.0315, 0.8179], ["O", 0.2813, 0.4202, 0.8211], ["O", 0.802, 0.3489, 0.904], ["Ge", 0.7757, 0.7134, 0.9008], ["O", 0.909, 0.6419, 0.7611], ["N", 0.7424, 0.568, 0.8158], ["Ge", 0.061, 0.9079, 0.9403], ["O", 0.9958, 0.9824, 0.6204], ["O", 0.7625, 0.8641, 0.8045], ["O", 0.444, 0.1782, 0.8197], ["O", 0.9949, 0.4825, 0.9665], ["O", 0.668, 0.8099, 0.6194], ["N", 0.9967, 0.5968, 0.8666], ["O", 0.6094, 0.6776, 0.7191], ["Ge", 0.8528, 0.179, 0.6572], ["O", 0.5788, 0.1346, 0.8729], ["O", 0.3173, 0.6631, 0.6185], ["Si", 0.5184, 0.9976, 0.6538], ["Ge", 0.3433, 0.3955, 0.6457], ["O", 0.4956, 0.0054, 0.9663], ["Ge", 0.3051, 0.1217, 0.6934], ["Si", 0.8875, 0.5971, 0.7284], ["O", 0.8125, 0.6358, 0.6183], ["Ge", 0.8812, 0.6402, 0.8433], ["O", 0.9164, 0.0759, 0.6729], ["O", 0.2146, 0.9755, 0.7822], ["O", 0.3008, 0.2589, 0.6702], ["Si", 0.3837, 0.7498, 0.7641], ["O", 0.5116, 0.0013, 0.6192], ["O", 0.3735, 0.6186, 0.7443], ["Ge", 0.1764, 0.7395, 0.8456], ["O", 0.7144, 0.4849, 0.719], ["O", 0.1446, 0.1026, 0.8239], ["N", 0.134, 0.9785, 0.67], ["O", 0.8461, 0.1609, 0.8755], ["Ge", 0.6678, 0.5078, 0.9506], ["O", 0.9348, 0.4512, 0.7942], ["O", 0.6922, 0.3531, 0.6189], ["Ge", 0.3205, 0.6694, 0.6555], ["O", 0.7996, 0.1336, 0.7823], ["O", 0.8202, 0.6565, 0.9665], ["O", 0.39, 0.032, 0.6633]]}, "definitions": "The barrier for holes is the channel's valence edge less the insulator's, and that for electrons is the insulator's conduction edge less the channel's. By our own rule, the glass's valence edge passes over one filled level for every 20 anions, which in oxides usually puts it 0.2 to 0.7 eV under the highest, and with nitrogen can put it further. Its conduction edge passes over up to as many empty levels that are spread over fewer than ten atoms.", "run_times": ["r²SCAN and HSE06 on the channel's crystal (8 atoms): 8 s on 16 vCPUs (Intel Xeon).", "melt, quench and vibrations of the glass with PET-MAD, 6 runs (116 atoms): 2,168 to 2,558 s each on 4 vCPUs (AMD EPYC).", "r²SCAN relaxation of the glass in the DFT code, 5 runs (116 atoms): 265 to 1,025 s each on 16 vCPUs (Intel Xeon).", "levels of the glass in the DFT code, once with HSE06 and twice with dielectric-dependent PBE0, 5 runs (116 atoms): 585 to 1,162 s each on 16 vCPUs (Intel Xeon).", "r²SCAN relaxation of the glass in the DFT code, with no result: 344 s on 16 vCPUs (Intel Xeon).", "melt and quench of the insulator on the channel with PET-MAD, 10 runs (287 atoms): 1,074 to 1,807 s each on 16 vCPUs (AMD EPYC, Intel Xeon).", "r²SCAN relaxation of the stack in the DFT code, 10 runs (383 atoms): 237 to 685 s each on 16 vCPUs (Intel Xeon)."]}